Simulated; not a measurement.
{"formula": "RbGeCl3", "space_group": "P2_1/m", "property": "Bader charges", "method": {"name": "r²SCAN+rVV10, with Bader's analysis of the density", "program": "our DFT code", "known_error": "In our tests on over 100 crystals, our DFT code's and VASP's mean charges of an element differed by 0.01 e in the median, and by about 0.3 e at most, in perchlorates, where our DFT code's match a calculation with all the electrons."}, "notes": ["A Bader charge is not an oxidation state: in a salt it's usually smaller, and in an alloy it also counts how the atoms share the space.", "Our own script averages the atoms' charges, and gives any maximum of the density on a bond between two like atoms of a non-metal or metalloid to those atoms.", "The remaining notes are on the crystal's structure and ground state.", "The gap of a halide in r²SCAN+rVV10 is typically 25 to 35% too narrow, by our tests."], "structure": {"cell": {"a": 5.763, "b": 6.871, "c": 7.739, "beta": 105.33}, "sites": [["Rb", "2e", 0.1772, 0.25, 0.2896], ["Ge", "2e", 0.4234, 0.25, 0.8808], ["Cl", "2e", 0.8236, 0.25, 0.8674], ["Cl", "4f", 0.3075, 0.0021, 0.6741]], "relaxed_in": "r²SCAN+rVV10", "starting_structure": "a calculated one from the Alexandria database"}, "values": {"mean_charges_e": {"Rb": 0.87, "Ge": 1.1, "Cl": -0.66}, "mean_basin_volumes_Å3": {"Rb": 27.2, "Ge": 21.3, "Cl": 32.9}}, "ground_state": {"method": "r²SCAN+rVV10", "program": "our DFT code", "energy_above_hull_meV_per_atom": 0, "magnetic_order": "none"}, "notes_on_the_results": {"notes": ["The remaining notes are on the crystal's structure and ground state.", "The crystal's relaxation began in space group P2_1/c with 20 atoms in the primitive cell, and ended within 0.03 Å of the higher symmetry of space group P2_1/m."]}, "run_times": {"this_property": ["Our DFT code, r²SCAN+rVV10 single point with Bader charges (10 atoms, 150 k-points): 14 s on 16 vCPUs (Intel Xeon)."]}}